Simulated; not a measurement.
{"formula": "V7O13", "space_group": "P1", "property": "orbital make-up of the electronic states", "method": {"name": "r²SCAN+U (U = 1 eV on V), with Löwdin's projections of the states", "program": "our DFT code", "known_error": "In our tests on eleven compounds of Cr to Ni, VASP's U, which acts on other orbitals than our DFT code's, gave the d states 1 to 9 points more of the valence edge, in one made the lowest empty state another band's, and moved the d states' centre up by up to 0.4 eV and the anion's p down by up to 0.6 in the five where those were compared, while another choice of orbitals often changes a share by 10 to 60% of itself."}, "notes": ["Our DFT code projects the states on free atoms' orbitals, made orthogonal by Löwdin's method, and our own script averages over energy, so counts and shares are approximate.", "A shell's centre is the mean energy of the middle 80% of its filled states, over all its element's atoms, and its marks are the means around their 10% and 90% points. Its count includes its share of the bonds, so a formally empty shell has one too.", "What a shell has below the lowest energy that is counted, as in the 2s bands of N, O and F, is left out, so its count can be short.", "Energies are from the valence-band top, and states are counted down to −12 eV. A shell may have gaps between its marks, so its centre is a mean and needn't be a level. Weight in a distant band can pull a mark far out, and the centre too.", "The U lowers the filled states of the shell that it acts on and raises the empty ones, so these figures depend on its size.", "The shares of the highest filled and the lowest empty state are means over any states that are degenerate with them. Those within 0.3 eV can differ, since a flatter band nearby can outweigh that state.", "The rest of the states lies in shells that aren't named, such as most elements' outer s, or in no orbital, as between the atoms. Most metals' empty p shells aren't projected on, so their neighbours' counts and shares take in part of that weight.", "The remaining notes are on the crystal's structure and ground state.", "In our tests on oxides, the gap in r²SCAN with a U missed measured ones by 0.5 eV on average, and was about as often too wide as too narrow.", "r²SCAN+U can choose the wrong magnetic order, or give one to a crystal that really has none."], "caution": "The crystal's structure or ground state is in some doubt; see the notes after the results.", "structure": {"cell": {"a": 5.478, "b": 6.966, "c": 11.205, "alpha": 96.47, "beta": 89.62, "gamma": 108.21}, "sites": [["V", "1a", 0, 0, 0], ["V", "1a", 0.002, 0.2068, 0.2571], ["V", "1a", 0.1692, 0.2186, 0.5595], ["V", "1a", 0.1795, 0.714, 0.567], ["V", "1a", 0.3723, 0.2443, 0.8452], ["V", "1a", 0.4167, 0.7606, 0.8579], ["V", "1a", 0.5748, 0.4688, 0.4107], ["V", "1a", 0.5726, 0.7701, 0.1524], ["V", "1a", 0.5788, 0.9828, 0.413], ["V", "1a", 0.5852, 0.2721, 0.1446], ["V", "1a", 0.7832, 0.4893, 0.698], ["V", "1a", 0.7799, 0.9886, 0.7028], ["V", "1a", 0.9846, 0.5041, 0.9868], ["V", "1a", 0.9957, 0.7079, 0.2637], ["O", "1a", 0.0252, 0.0848, 0.8432], ["O", "1a", 0.0784, 0.9606, 0.5966], ["O", "1a", 0.1191, 0.7772, 0.9526], ["O", "1a", 0.1626, 0.6625, 0.7159], ["O", "1a", 0.2067, 0.7909, 0.3833], ["O", "1a", 0.2466, 0.6526, 0.1484], ["O", "1a", 0.2763, 0.4805, 0.5009], ["O", "1a", 0.2871, 0.4822, 0.9082], ["O", "1a", 0.3326, 0.3232, 0.2607], ["O", "1a", 0.3713, 0.1808, 0.0259], ["O", "1a", 0.4196, 0.3208, 0.6926], ["O", "1a", 0.4636, 0.1885, 0.456], ["O", "1a", 0.4926, 0.0236, 0.8102], ["O", "1a", 0.5418, 0.8827, 0.5618], ["O", "1a", 0.5953, 0.0419, 0.2297], ["O", "1a", 0.6373, 0.8492, 0.997], ["O", "1a", 0.6633, 0.7301, 0.3232], ["O", "1a", 0.6769, 0.718, 0.7582], ["O", "1a", 0.7381, 0.5585, 0.1108], ["O", "1a", 0.7583, 0.4152, 0.8721], ["O", "1a", 0.8197, 0.5643, 0.5336], ["O", "1a", 0.8424, 0.4202, 0.2946], ["O", "1a", 0.8982, 0.2596, 0.6528], ["O", "1a", 0.9179, 0.2553, 0.0811], ["O", "1a", 0.9311, 0.1242, 0.4112], ["O", "1a", 0.9892, 0.9366, 0.1783]], "relaxed_in": "r²SCAN+U (U = 1 eV on V)", "starting_structure": "a calculated one from the Materials Project"}, "values": {"filled_shells": {"V 3d": {"electrons_per_atom": 3.0, "centre_eV": -3.71, "lower_mark_eV": -6.7, "upper_mark_eV": -0.5}, "O 2p": {"electrons_per_atom": 4.9, "centre_eV": -4.72, "lower_mark_eV": -6.7, "upper_mark_eV": -2.8}}, "shares_within_0.3_eV_of_the_valence_band_top_percent": {"V 3d": 78, "O 2p": 20, "the rest": 2}, "shares_within_0.3_eV_of_the_conduction_band_bottom_percent": {"V 3d": 82, "O 2p": 16, "the rest": 2}, "shares_of_the_highest_filled_state_percent": {"V 3d": 76, "O 2p": 22, "the rest": 2}, "shares_of_the_lowest_empty_state_percent": {"V 3d": 90, "O 2p": 9, "the rest": 1}, "other_spins_edge_below_the_valence_band_top_eV": 1.93, "other_spins_edge_above_the_conduction_band_bottom_eV": 0.89, "top_and_bottom_have_opposite_spins": false}, "ground_state": {"method": "r²SCAN+U", "program": "our DFT code", "energy_above_hull_meV_per_atom": 4, "magnetic_order": "ferromagnetic"}, "notes_on_the_results": {"notes": ["The remaining notes are on the crystal's structure and ground state.", "The electrons with a U may settle in several states, and this is the lowest that a search found in this cell."]}, "run_times": {"this_property": ["Our DFT code, r²SCAN+U single point with density of states (40 atoms, 90 k-points, 495-point k-mesh for the density of states, spin-polarised): 15 min on 16 vCPUs (AMD EPYC)."]}}